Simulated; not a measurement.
{"formula": "Pd2SnGe", "space_group": "P2_1/m", "property": "electric field gradients and quadrupole couplings", "method": {"name": "r²SCAN", "program": "our DFT code", "known_error": "In our tests on 74 crystals, 83 quadrupole couplings of various elements lay typically 10% from the measured ones, and within 25% four times in five, though small ones can be far off."}, "notes": ["The gradients are for atoms at rest. Vzz is the tensor's principal value of largest size. A coupling is the size of eQVzz/h, for the isotope's tabulated quadrupole moment Q (Stone, IAEA, INDC(NDS)-0833, 2021). A site's number counts its element's sites in the structure's order.", "Spin–orbit coupling is left out, which can move the gradients at and beside Sn. In our tests it moved some heavy elements' by next to nothing, and Bi's in Bi₂Se₃ by over half."], "caution": "Some of these results are doubtful; see the notes after them.", "values": {"sites": {"Pd1": {"Vzz_1e21_V_per_m2": -3.24, "asymmetry": 0.8, "isotope": "105Pd", "quadrupole_coupling_size_MHz": 51.8, "highest_NQR_line_MHz": 14.1}, "Pd2": {"Vzz_1e21_V_per_m2": 1.8, "asymmetry": 0.65, "isotope": "105Pd", "quadrupole_coupling_size_MHz": 28.7, "highest_NQR_line_MHz": 8.05}, "Sn": {"Vzz_1e21_V_per_m2": -8.43, "asymmetry": 0.45}, "Ge": {"Vzz_1e21_V_per_m2": -5.56, "asymmetry": 0.8, "Vzz_axis": "towards a neighbouring Pd", "isotope": "73Ge", "quadrupole_coupling_size_MHz": 26.4, "highest_NQR_line_MHz": 4.16}}}, "structure": {"cell": {"a": 5.958, "b": 3.739, "c": 6.428, "beta": 90.39}, "sites": [["Pd", "2e", 0.0032, 0.25, 0.2152], ["Pd", "2e", 0.4876, 0.25, 0.3221], ["Sn", "2e", 0.3042, 0.25, 0.9116], ["Ge", "2e", 0.8057, 0.25, 0.579]], "relaxed_in": "r²SCAN", "starting_structure": "a calculated one from the Open Quantum Materials Database"}, "ground_state": {"method": "r²SCAN", "program": "our DFT code", "energy_above_hull_meV_per_atom": 16, "magnetic_order": "none"}, "notes_on_the_results": {"notes": ["By Löwdin's projections, Ge's p orbital along the axis of Vzz holds 0.95 electrons, and the two across it 0.86 each on average. These counts move charge from anions to cations, so they compare only between sites with like neighbours, and to about 0.03 electron. In our tests an imbalance of under 0.2 electron followed the gradient poorly.", "The gradient at Pd1 and Pd2 is what is left of large parts that cancel. In our repeats of gradients over 0.3 × 10²¹ V/m² that passed our other checks, our DFT code's and VASP's sizes differed by over a quarter at 3 of 36 sites of Pd and 12 of 55 of Pt.", "At Pd1, Pd2 and Sn, a coarser mesh of k-points may change the gradient by up to a quarter, or by 0.04 × 10²¹ V/m² where it is small.", "The remaining notes are on the crystal's structure and ground state.", "Another structure of this formula, one from Alexandria in space group P2_1/c, lies 10 meV per atom below the crystal."]}, "run_times": {"this_property": ["Our DFT code, r²SCAN single point with electric field gradients, 2 runs (8 atoms): 12 s (1,260 k-points) and 61 s (2,700 k-points) on 16 vCPUs.", "Our DFT code, r²SCAN single point (8 atoms, 600 k-points): 8 s on 16 vCPUs (AMD EPYC).", "Together these used 22 vCPU-minutes."]}}